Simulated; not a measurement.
{"formula": "Rb2AuBr", "space_group": "Cmcm", "property": "spin–orbit splittings at the band edges", "method": {"name": "r²SCAN with spin–orbit coupling", "program": "dft", "known_error": "In our tests on 11 semiconductors with no atom heavier than tellurium, r²SCAN's split-off energies were typically 5% under the measured ones (in Carrier and Wei, arXiv:cond-mat/0403409), while its gaps are usually too narrow, and its spin splittings have had only one test against measurement (Sakano et al., arXiv:1205.3005)."}, "notes": ["The bands, and so the gap, were made self-consistent with spin–orbit coupling, with no atom moved.", "The crystal has an inversion, which with time reversal keeps every level twofold, so no band's spins are split.", "Coordinates of k are in the reciprocal axes of the conventional cell."], "caution": "The crystal's structure or ground state is in some doubt; see the notes after the results.", "structure": {"cell": {"a": 4.798, "b": 26.114, "c": 4.812}, "sites": [["Rb", "4c", 0, 0.0625, 0.25], ["Rb", "4c", 0, 0.3204, 0.25], ["Au", "4c", 0, 0.4671, 0.25], ["Br", "4c", 0, 0.1896, 0.25]], "relaxed_in": "r²SCAN+rVV10", "starting_structure": "a calculated one from the Alexandria database"}, "values": {"r²SCAN_gap_without_the_coupling_eV": 0.71, "r²SCAN_gap_with_the_coupling_eV": 0.73, "valence_top_at": "near k = (0.5, 0.17, 0)", "conduction_bottom_at": "near k = (0.5, 0.17, 0)", "valence_spin_splitting_meV": 0, "valence_spin_splitting_coefficient_α_eV_Å": 0, "conduction_spin_splitting_meV": 0, "conduction_spin_splitting_coefficient_α_eV_Å": 0}, "ground_state": {"method": "r²SCAN+rVV10", "program": "dft", "energy_above_hull_meV_per_atom": 18, "magnetic_order": "none"}, "notes_on_the_results": {"notes": ["Without the coupling, neither edge is a threefold level that lies clear of the other bands, so no split-off energy is given.", "The remaining notes are on the crystal's structure and ground state.", "In our tests on compounds of Rh, Ir, Pd, Pt or Au with oxygen or a halogen, so narrow a gap in r²SCAN+rVV10 was typically 45 to 65% narrower than HSE06's, which may itself be too wide."]}, "run_times": {"this_property": ["r²SCAN single point, 2 runs (8 atoms): 12 s (30 k-points) and 23 s (160 k-points) on 4 vCPUs (Intel Xeon).", "r²SCAN single point with band energies (8 atoms, 80 k-points, bands at 99 k-points): 6 s on 16 vCPUs (AMD EPYC).", "r²SCAN single point with band energies (8 atoms, 80 k-points, bands at 8 k-points): 14 s on 4 vCPUs (Intel Xeon).", "r²SCAN+SOC single point with band energies (8 atoms, 60 k-points, with a search for the band edges over many further k-points): 11 s on 16 vCPUs (AMD EPYC).", "Together these used 7.8 vCPU-minutes."]}}